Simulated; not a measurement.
{"formula": "Rb2Zn3(SeO3)4", "space_group": "P2_1/c", "property": "relaxed structure and ground state", "method": {"name": "vdW-DF-cx", "program": "VASP 6.6.1", "in_general": "The crystal is relaxed with density functional theory in VASP, a plane-wave PAW code, using vdW-DF-cx, a nonlocal van der Waals functional, with spin. DFT starts from a learned potential's guess (PET-MAD or PET-OMat) where that lies near the starting structure, and from the starting structure too where the guess goes far. A few collinear magnetic orders are tried wherever a moment survives, and the relaxation keeps the starting symmetry unless such an order lowers it. All this is at 0 K, for perfectly ordered crystals, without zero-point energy, spin–orbit coupling or a Hubbard U. VASP gives the energies, forces and stresses, and our own optimiser moves the atoms and the cell, with the stress corrected for the finite cutoff."}, "structure": {"cell": {"a": 14.237, "b": 6.981, "c": 14.687, "beta": 93.85}, "sites": [["Rb", "4e", -0.0027, 0.1339, 0.3352], ["Rb", "4e", 0.4954, 0.6633, 0.1701], ["Zn", "4e", 0.1111, 0.1615, 0.0769], ["Zn", "4e", 0.2581, 0.1006, 0.7727], ["Zn", "4e", 0.3874, 0.134, 0.0781], ["Se", "4e", 0.1151, 0.6263, 0.4065], ["Se", "4e", 0.2467, 0.5483, 0.7262], ["Se", "4e", 0.2577, -0.0111, 0.5548], ["Se", "4e", 0.3822, 0.6729, 0.4074], ["O", "4e", 0.0083, 0.7231, 0.3672], ["O", "4e", 0.0821, 0.0912, 0.9481], ["O", "4e", 0.1458, 0.0692, 0.5713], ["O", "4e", 0.1538, 0.5685, 0.3014], ["O", "4e", 0.1805, 0.5629, 0.6232], ["O", "4e", 0.1966, 0.1508, 0.2737], ["O", "4e", 0.3113, 0.1834, 0.5079], ["O", "4e", 0.3093, 0.517, 0.1647], ["O", "4e", 0.3545, 0.0413, 0.1995], ["O", "4e", 0.3717, 0.0479, 0.8551], ["O", "4e", 0.4047, 0.6161, 0.5206], ["O", "4e", 0.4906, 0.7528, 0.3775]], "relaxed_in": "vdW-DF-cx", "starting_structure": "a measured one from the Crystallography Open Database", "before_relaxation": {"space_group": "P2_1/c", "cell": {"a": 14.063, "b": 7.103, "c": 14.608, "beta": 94.31}, "sites": [["Rb", "4e", 0.0001, 0.1315, 0.339], ["Rb", "4e", 0.4964, 0.6597, 0.1673], ["Zn", "4e", 0.1052, 0.1591, 0.0758], ["Zn", "4e", 0.2582, 0.101, 0.7702], ["Zn", "4e", 0.3867, 0.1257, 0.0782], ["Se", "4e", 0.1187, 0.6181, 0.4045], ["Se", "4e", 0.2446, 0.5437, 0.7274], ["Se", "4e", 0.2556, 0.0068, 0.552], ["Se", "4e", 0.383, 0.6713, 0.4061], ["O", "4e", 0.016, 0.7262, 0.3717], ["O", "4e", 0.0794, 0.0836, 0.9475], ["O", "4e", 0.145, 0.0764, 0.5702], ["O", "4e", 0.1504, 0.5539, 0.3008], ["O", "4e", 0.1774, 0.5582, 0.6274], ["O", "4e", 0.2006, 0.15, 0.2735], ["O", "4e", 0.3058, 0.1983, 0.5095], ["O", "4e", 0.308, 0.5044, 0.1594], ["O", "4e", 0.3518, 0.0324, 0.1998], ["O", "4e", 0.3717, 0.0399, 0.8534], ["O", "4e", 0.4045, 0.6162, 0.5178], ["O", "4e", 0.4908, 0.7456, 0.3788]]}}, "values": {"volume_Å3_per_atom": 17.34, "density_g_per_cm3": 3.99, "formation_energy_eV_per_atom": -1.26, "band_gap_eV": 4.09, "least_direct_gap_eV": 4.11, "magnetic_order": "none"}, "measured": ["The calculation began from the structure of COD 1560652 (Lü et al., Journal of Solid State Chemistry, 2016, doi:10.1016/j.jssc.2016.09.031)."], "notes_on_the_results": {"notes": ["Relaxed Rb₂Zn₃(SeO₃)₄: space group P2_1/c, 84 atoms in the primitive cell, 17.34 Å³ per atom, 3.99 g/cm³", "Neighbours: Rb1 and Rb2 have 7 O at 2.76 to 3.39 Å [more O from 3.65 Å]. Zn1, Zn2 and Zn3 have 4 O at 1.93 to 1.99 Å [ZnO₄, with angles of 92 to 132°]. Se1, Se2, Se3 and Se4 have 3 O at 1.71 to 1.73 Å [SeO₃ trigonal pyramid]. O1 and O12 have 1 Se at 1.73 Å, 1 Zn at 1.98 to 1.99 Å (Se–O–Zn 122 to 124°) and 2 Rb at 2.91 to 3.11 Å. O2, O3, O4, O6, O8, O10 and O11 have 1 Se at 1.71 to 1.73 Å, 1 Zn at 1.94 to 1.99 Å (Se–O–Zn 119 to 129°) and 1 Rb at 2.76 to 3.04 Å. O5 has 1 Se at 1.73 Å, 1 Zn at 1.95 Å (Se–O–Zn 119°) and 1 Rb at 3.39 Å. O7 has 1 Se at 1.72 Å and 1 Zn at 1.93 Å (Se–O–Zn 124°). O9 has 1 Se at 1.73 Å, 1 Zn at 1.98 Å (Se–O–Zn 126°) and 2 Rb at 2.90 and 3.36 Å. The shortest Zn–Zn distance is 3.82 Å and Rb–Zn 3.84 Å.", "DFT ends in this structure both from the starting structure and from a learned potential's guess.", "Formation energy: −1.260 eV per atom, from bcc Rb (space group Im-3m), hcp Zn (space group P6_3/mmc), trigonal Se (space group P3_121) and O₂ molecules.", "Magnetism: no moments survive from a start with parallel spins.", "Band gap (vdW-DF-cx): 4.09 eV, indirect, from Γ to a point near k = (0.25, 0, −0.25). At their nearest, the two edges' k-points lie 0.15 Å⁻¹ apart. The least direct gap is 4.11 eV, at Γ. Here k is in the reciprocal axes of the conventional cell."]}, "run_times": {"this_calculation": ["The learned potential PET-MAD, first guess at the structure, which DFT may not use (84 atoms): 20 s on 4 vCPUs (Intel Xeon).", "VASP, vdW-DF-cx single point, 3 runs (84 atoms): from 14 min to 58 min (both of those: 4 k-points, spin-polarised, light settings) on 32 vCPUs (AMD EPYC), summing to 95 min.", "The learned potential PET-OMat, finite-difference Hessian to precondition DFT's relaxation, 3 runs (84 atoms): 26 to 34 s each on 4 vCPUs (Intel Xeon), summing to 91 s.", "VASP, vdW-DF-cx relaxation, 3 runs (84 atoms, 4 k-points): from 48 min (5 steps) to 2.1 h (15 steps) on 32 vCPUs (AMD EPYC), summing to 4.3 h.", "VASP, vdW-DF-cx single point with band energies (84 atoms, 8 k-points, bands at 74 k-points): 3.9 h on 32 vCPUs (AMD EPYC).", "Together these used 313 vCPU-hours."]}}